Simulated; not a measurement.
{"formula": "BaAg2SbSe4", "space_group": "I222", "property": "orbital make-up of the electronic states", "method": {"name": "r²SCAN+rVV10, with Löwdin's projections of the states", "program": "our DFT code", "known_error": "In our tests on 61 crystals, our DFT code and VASP agreed within 0.05 eV on a centre and 1 point on a share nine times in ten, but another choice of orbitals often changes a share by 10 to 60% of itself, and typically moves a centre by 0.1 eV, or by 0.3 for an early metal's d and 0.7 for a metal's p."}, "notes": ["Our DFT code projects the states on free atoms' orbitals, made orthogonal by Löwdin's method, and our own script averages over energy, so counts and shares are approximate.", "A shell's centre is the mean energy of the middle 80% of its filled states, over all its element's atoms, and its marks are the means around their 10% and 90% points. Its count includes its share of the bonds, so a formally empty shell has one too.", "Energies are from the Fermi level, and states are counted down to −12 eV, or −17 for Ba 5p, Sb 5s, Sb 5p and Se 4p. A shell may have gaps between its marks, so its centre is a mean and needn't be a level. Weight in a distant band can pull a mark far out, and the centre too.", "Densities of states are of both spins, and are converged to about 5%, except beside narrow peaks and in dips. Those at the Fermi level are averaged over about 0.1 eV, so beside a steep edge they take in its tail.", "The rest of the states lies in shells that aren't named, such as most elements' outer s, or in no orbital, as between the atoms. Most metals' empty p shells aren't projected on, so their neighbours' counts and shares take in part of that weight.", "The empty d shell of Ba is projected on for the shares, and not for the counts.", "The d shell of Ba is wide enough to take in part of the neighbours' states, so its weight at the Fermi level can be too high.", "These states are calculated without spin–orbit coupling, which would split Ba 5p, Sb 5p and Se 4p."], "caution": "The crystal's structure or ground state is in some doubt; see the notes after the results.", "structure": {"cell": {"a": 7.129, "b": 7.543, "c": 8.376}, "sites": [["Ag", "4i", 0, 0, 0.322], ["Ba", "2b", 0.5, 0, 0], ["Sb", "2d", 0, 0.5, 0], ["Se", "8k", 0.2116, 0.2961, 0.1823]], "relaxed_in": "r²SCAN+rVV10", "starting_structure": "a calculated one from the Alexandria database"}, "values": {"filled_shells": {"Ag 4d": {"electrons_per_atom": 9.8, "centre_eV": -4.26, "lower_mark_eV": -5.3, "upper_mark_eV": -2.8}, "Ba 5p": {"electrons_per_atom": 6.0, "centre_eV": -13.57, "lower_mark_eV": -14.2, "upper_mark_eV": -13.0}, "Sb 5s": {"electrons_per_atom": 1.8, "centre_eV": -9.8, "lower_mark_eV": -14.5, "upper_mark_eV": -2.3}, "Sb 5p": {"electrons_per_atom": 2.5, "centre_eV": null, "lower_mark_eV": null, "upper_mark_eV": -3.0}, "Se 4p": {"electrons_per_atom": 4.8, "centre_eV": -3.21, "lower_mark_eV": -5.7, "upper_mark_eV": -1.3}}, "states_at_the_fermi_level_per_eV_per_atom": 0.2, "mean_states_per_eV_per_atom_in_ranges_from_the_fermi_level": {"−1.5 to 0 eV": 0.25, "−0.3 to 0 eV": 0.33, "0 to 0.3 eV": 0.41, "0 to 1.5 eV": 0.15}, "shares_at_the_fermi_level_percent": {"Se 4p": 67, "Sb 5s": 17, "Ag 4d": 5, "Ba 5d": 4, "Sb 5p": 1, "the rest": 6}, "states_at_the_fermi_level_per_eV_per_atom_of_its_element": {"Ag 4d": 0.041, "Ba 5d": 0.057, "Sb 5s": 0.27, "Sb 5p": 0.019, "Se 4p": 0.27}}, "ground_state": {"method": "r²SCAN+rVV10", "program": "our DFT code", "energy_above_hull_meV_per_atom": 91, "magnetic_order": "antiferromagnetic", "kind_of_order_is_decided_in_this_method": false}, "notes_on_the_results": {"notes": ["Part of Sb 5p lies far down, among the s bands, which pull its lower mark down to −13.0 eV, and can pull its centre too, which comes out at −5.37 eV, so neither is given as a value.", "Within 1.5 eV of the Fermi level the density of states, per eV and atom and averaged over about 0.1 eV, is highest (0.73) at the upper end of that range. Unaveraged, it is under 0.002, as in a gap or a very light band, from about +0.35 to +1.20 eV.", "The remaining notes are on the crystal's structure and ground state.", "The magnetic order is undecided, since the lowest states are too close to rank with confidence. DFT often gives a metal weak moments that the real one lacks, so this one's may not be real.", "In its magnetic order, a distortion strains the crystal by up to 0.3%, which is averaged out in the structure that is given."]}, "run_times": {"this_property": ["Our DFT code, r²SCAN+rVV10 single point with density of states, 2 runs (16 atoms, 144 k-points, 700-point k-mesh for the density of states, spin-polarised): 5.3 min each on 16 vCPUs (Intel Xeon).", "Of these, the runs added for the analysis of the shells (methods run: r²SCAN+rVV10) used 86 vCPU-minutes.", "Of these, the runs added for the analysis of the Fermi level (methods run: r²SCAN+rVV10) used 86 vCPU-minutes.", "A calculation may also rest on runs that weren't added for it."]}}